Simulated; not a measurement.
{"formula": "Na2ScPuSe4", "space_group": "P2/m", "property": "magnetic ground state among collinear orders", "method": {"name": "r²SCAN+rVV10", "program": "dft", "known_error": "On compounds of Ce, Yb and the actinides in our tests, it told rightly whether a magnet has a net moment or is an antiferromagnet in 29 of 41, and gave moments to 30 of 43 that have no magnetic order."}, "notes": ["The moments are spins alone, and a site's is that within a sphere whose radius is about 0.4 of its atom's shortest bond.", "A label such as Se2 counts that element's sites, in the structure's order.", "The values with spin–orbit coupling rest on a further run, with no atom moved and the spins started along c. All the others leave it out. A small change in an actinide's spin doesn't show that the coupling matters little.", "A partly filled 5f shell has several states in r²SCAN, and a calculation can end in one that is up to 0.1 eV per atom above the lowest, with another gap and another ranking of the magnetic orders.", "The moments on plutonium are the spins alone, without the orbital moment, which opposes the spin and is usually as large or larger. The real moments on plutonium, and their order, may be quite different, or they may vanish. With five 5f electrons plutonium's real moment is about 1 μB at most, and with six it is zero, so a larger spin here doesn't mean a larger real moment.", "r²SCAN puts the filled 5f levels of plutonium too high and the empty ones too low, so the real gap may be much wider than r²SCAN's."], "caution": "Some of these results are doubtful; see the notes after them.", "values": {"magnetic_order": "ferromagnetic", "kind_of_order_is_decided_in_this_method": false, "net_moment_μB_per_formula_unit": 5.0, "magnetisation_T": 0.3, "site_moments_μB": {"Pu": 4.77, "Se2": -0.05}, "with_spin_orbit": {"sizes_of_spin_moments_μB": {"Pu": 4.59}, "net_spin_moment_μB_per_formula_unit": 4.85}, "without_it_on_the_same_k_points": {"sizes_of_spin_moments_μB": {"Pu": 4.77}, "net_spin_moment_μB_per_formula_unit": 5.0}, "list_of_orders": [{"order": "spins opposed in all of the Pu–Pu pairs at 4.08 Å, all at 7.05 Å and none at 7.22 Å", "energy_meV_per_magnetic_atom": -2.7}, {"order": "spins opposed in all of the Pu–Pu pairs at 4.08 Å, all at 7.05 Å and all at 7.22 Å", "energy_meV_per_magnetic_atom": -2.6}, {"order": "spins opposed in none of the Pu–Pu pairs at 4.08 Å, all at 7.05 Å and none at 7.22 Å", "energy_meV_per_magnetic_atom": -0.3}, {"order": "parallel spins", "energy_meV_per_magnetic_atom": 0}]}, "structure": {"cell": {"a": 7.046, "b": 4.082, "c": 7.22, "beta": 108.97}, "sites": [["Na", "1a", 0, 0, 0], ["Na", "1e", 0.5, 0.5, 0], ["Sc", "1f", 0, 0.5, 0.5], ["Pu", "1g", 0.5, 0, 0.5], ["Se", "2m", 0.2276, 0, 0.7244], ["Se", "2n", 0.2395, 0.5, 0.2676]], "relaxed_in": "r²SCAN+rVV10", "starting_structure": "a calculated one from the Alexandria database"}, "ground_state": {"method": "r²SCAN+rVV10", "program": "dft", "energy_above_hull_meV_per_atom": 19}, "notes_on_the_results": {"notes": ["By their coarse meshes of k-points, the list's energies can be several meV off.", "The magnetic order is undecided, since the lowest states are too close to rank with confidence. One of them has opposed spins and no net moment, and the values are for another.", "This is the lowest state found from eight collinear starts. The list's distances and energies, per Pu, are from rougher runs with fewer k-points, on the structure relaxed from parallel spins. With the two compared states relaxed and with the full k-points, the best other state lies 0.5 meV per Pu higher. The gap depends on the order: in r²SCAN+rVV10 and on the same k-points, another state, with opposed spins and no net moment, has a gap that is 0.37 eV wider. The list leaves out further states, from +0.1 up."]}}